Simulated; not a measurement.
{"formula": "CaCO3·6H2O", "space_group": "C2/c", "property": "Bader charges", "method": {"name": "r²SCAN+rVV10, with Bader's analysis of the density", "program": "our DFT code", "known_error": "In our tests on over 100 crystals, our DFT code's and VASP's mean charges of an element differed by 0.01 e in the median, and by about 0.3 e at most, in perchlorates, where our DFT code's match a calculation with all the electrons."}, "notes": ["A Bader charge is not an oxidation state: in a salt it's usually smaller, and in an alloy it also counts how the atoms share the space.", "Our own script averages the atoms' charges, and gives any maximum of the density on a bond between two like atoms of a non-metal or metalloid to those atoms.", "The remaining notes are on the crystal's structure and ground state.", "In a crystal of molecules, the gap in r²SCAN+rVV10 was typically 35 to 45% narrower than by G₀W₀ in our tests."], "values": {"mean_charges_e": {"Ca": 1.67, "H": 0.63, "C": 2.36, "O": -1.29}, "mean_basin_volumes_Å3": {"Ca": 11.7, "H": 1.7, "C": 3.0, "O": 16.0}}, "structure": {"cell": {"a": 8.599, "b": 8.222, "c": 10.83, "beta": 110.64}, "sites": [["Ca", "4e", 0, 0.1496, 0.25], ["H", "8f", 0.0779, 0.1902, 0.0012], ["H", "8f", 0.1257, 0.3974, 0.6497], ["H", "8f", 0.1289, 0.4941, 0.334], ["H", "8f", 0.1567, 0.3394, 0.0945], ["H", "8f", 0.1857, 0.4075, 0.5266], ["H", "8f", 0.2149, 0.1155, 0.6419], ["C", "4e", 0, 0.8064, 0.25], ["O", "4e", 0, 0.6503, 0.25], ["O", "8f", 0.0242, 0.1135, 0.6561], ["O", "8f", 0.1242, 0.2252, 0.0939], ["O", "8f", 0.1729, 0.3852, 0.3636], ["O", "8f", 0.2097, 0.4444, 0.618]], "relaxed_in": "r²SCAN+rVV10", "starting_structure": "a measured one from the Crystallography Open Database"}, "ground_state": {"method": "r²SCAN+rVV10", "program": "our DFT code", "energy_above_hull_meV_per_atom": 0, "magnetic_order": "none"}, "notes_on_the_results": {"notes": ["The remaining notes are on the crystal's structure and ground state.", "Its volume ends 5% smaller than in the measured structure from which it began. The calculation leaves out thermal and zero-point expansion."]}, "run_times": {"this_property": ["Our DFT code, r²SCAN+rVV10 single point with Bader charges (46 atoms, 120 k-points): 36 s on 16 vCPUs (Intel Xeon)."]}}